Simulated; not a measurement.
{"formula": "YAgSe2", "space_group": "P2_12_12_1", "property": "infrared spectrum", "method": {"name": "r²SCAN, from the harmonic vibrations at Γ and the Born charges", "program": "dft", "known_error": "In our tests of r²SCAN on 200 measured infrared and Raman lines of 41 crystals, half of the frequencies were within 1.6% and nine in ten within 7%, soft ones worst, but no intensity was compared with a measurement."}, "notes": ["By symmetry, the optical modes are 12A, seen in Raman spectra alone; and 11B1 + 11B2 + 11B3, seen in both Raman and infrared spectra.", "Only a few kinds of bond are examined in naming a mode's motion, so it may also stretch others.", "The lines are at their harmonic, transverse frequencies. Stability away from Γ wasn't calculated. Intensities are areas, averaged over directions and for a mole of the formula as it's written. A relative one has the largest as 100, and is null where symmetry forbids the line. Brackets give the direction of the field that is absorbed. Only the main shares of the kinetic energy are given.", "The remaining notes are on the crystal's structure and ground state.", "A real form can lie above another if it is made at high pressure or temperature. DFT can also misrank two forms, as r²SCAN puts rutile above anatase, and hcp Co above bcc.", "r²SCAN puts Cu's and Ag's filled d levels too high, so such a compound's gap is typically 0.6 to 1.1 eV too narrow, and can close."], "structure": {"cell": {"a": 4.243, "b": 6.821, "c": 13.787}, "sites": [["Ag", "4a", 0.005, 0.2051, 0.3743], ["Y", "4a", 0.2302, 0.7055, 0.3725], ["Se", "4a", 0.2305, 0.5905, 0.7262], ["Se", "4a", 0.2349, 0.991, 0.5258]], "relaxed_in": "r²SCAN", "starting_structure": "a calculated one from the Materials Project"}, "values": {"infrared_active_lines": 33, "strongest_line_cm-1": 147, "its_intensity_km_per_mol": 336, "total_intensity_km_per_mol": 1134, "highest_polar_longitudinal_frequency_cm-1": 229, "lines": [{"frequency_cm-1": 28, "symmetry": "A", "relative_intensity": null, "raman_active": true, "kinetic_energy": "Ag 82%, Se 16%"}, {"frequency_cm-1": 33, "symmetry": "B2 (∥ b)", "relative_intensity": 0, "raman_active": true, "kinetic_energy": "Ag 89%"}, {"frequency_cm-1": 42, "symmetry": "B1 (∥ c)", "relative_intensity": 0, "raman_active": true, "kinetic_energy": "Ag 69%, Se 19%"}, {"frequency_cm-1": 43, "symmetry": "A", "relative_intensity": null, "raman_active": true, "kinetic_energy": "Se 38%, Ag 38%, Y 24%"}, {"frequency_cm-1": 52, "symmetry": "B3 (∥ a)", "relative_intensity": 2, "raman_active": true, "kinetic_energy": "Ag 70%, Se 19%"}, {"frequency_cm-1": 53, "symmetry": "A", "relative_intensity": null, "raman_active": true, "kinetic_energy": "Ag 44%, Y 30%, Se 26%"}, {"frequency_cm-1": 53, "symmetry": "B1 (∥ c)", "relative_intensity": 0, "raman_active": true, "kinetic_energy": "Ag 53%, Se 29%, Y 18%"}, {"frequency_cm-1": 54, "symmetry": "B3 (∥ a)", "relative_intensity": 0, "raman_active": true, "kinetic_energy": "Ag 74%, Se 20%"}, {"frequency_cm-1": 60, "symmetry": "A", "relative_intensity": null, "raman_active": true, "kinetic_energy": "Ag 43%, Se 32%, Y 25%"}, {"frequency_cm-1": 65, "symmetry": "B1 (∥ c)", "relative_intensity": 0, "raman_active": true, "kinetic_energy": "Ag 54%, Se 24%, Y 22%"}, {"frequency_cm-1": 66, "symmetry": "B2 (∥ b)", "relative_intensity": 0, "raman_active": true, "kinetic_energy": "Ag 53%, Se 29%, Y 18%"}, {"frequency_cm-1": 74, "symmetry": "B3 (∥ a)", "relative_intensity": 0, "raman_active": true, "kinetic_energy": "Ag 83%"}, {"frequency_cm-1": 78, "symmetry": "B2 (∥ b)", "relative_intensity": 0, "raman_active": true, "kinetic_energy": "Ag 39%, Y 31%, Se 30%"}, {"frequency_cm-1": 81, "symmetry": "B2 (∥ b)", "relative_intensity": 3, "raman_active": true, "kinetic_energy": "Ag 45%, Se 40%", "motion": "stretches Ag–Se"}, {"frequency_cm-1": 82, "symmetry": "A", "relative_intensity": null, "raman_active": true, "kinetic_energy": "Ag 49%, Y 27%, Se 24%"}, {"frequency_cm-1": 86, "symmetry": "B1 (∥ c)", "relative_intensity": 0, "raman_active": true, "kinetic_energy": "Y 39%, Se 32%, Ag 29%"}, {"frequency_cm-1": 102, "symmetry": "B3 (∥ a)", "relative_intensity": 0, "raman_active": true, "kinetic_energy": "Se 55%, Y 40%"}, {"frequency_cm-1": 104, "symmetry": "B1 (∥ c)", "relative_intensity": 0, "raman_active": true, "kinetic_energy": "Se 52%, Ag 33%, Y 15%", "motion": "stretches Ag–Se"}, {"frequency_cm-1": 108, "symmetry": "B2 (∥ b)", "relative_intensity": 0, "raman_active": true, "kinetic_energy": "Se 49%, Y 49%"}, {"frequency_cm-1": 119, "symmetry": "A", "relative_intensity": null, "raman_active": true, "kinetic_energy": "Se 63%, Y 22%, Ag 16%", "motion": "stretches Ag–Se"}, {"frequency_cm-1": 121, "symmetry": "B3 (∥ a)", "relative_intensity": 4, "raman_active": true, "kinetic_energy": "Se 59%, Y 37%"}, {"frequency_cm-1": 123, "symmetry": "B2 (∥ b)", "relative_intensity": 3, "raman_active": true, "kinetic_energy": "Se 69%, Ag 24%", "motion": "stretches Ag–Se"}, {"frequency_cm-1": 125, "symmetry": "A", "relative_intensity": null, "raman_active": true, "kinetic_energy": "Se 92%"}, {"frequency_cm-1": 134, "symmetry": "B1 (∥ c)", "relative_intensity": 17, "raman_active": true, "kinetic_energy": "Se 80%"}, {"frequency_cm-1": 134, "symmetry": "B3 (∥ a)", "relative_intensity": 5, "raman_active": true, "kinetic_energy": "Se 59%, Y 38%", "motion": "stretches Y–Se"}, {"frequency_cm-1": 136, "symmetry": "B2 (∥ b)", "relative_intensity": 0, "raman_active": true, "kinetic_energy": "Se 83%"}, {"frequency_cm-1": 144, "symmetry": "B1 (∥ c)", "relative_intensity": 50, "raman_active": true, "kinetic_energy": "Se 68%, Y 18%", "motion": "stretches Ag–Se"}, {"frequency_cm-1": 147, "symmetry": "B3 (∥ a)", "relative_intensity": 100, "raman_active": true, "kinetic_energy": "Y 60%, Se 39%", "motion": "stretches Y–Se"}, {"frequency_cm-1": 149, "symmetry": "A", "relative_intensity": null, "raman_active": true, "kinetic_energy": "Se 54%, Y 36%"}, {"frequency_cm-1": 152, "symmetry": "B1 (∥ c)", "relative_intensity": 0, "raman_active": true, "kinetic_energy": "Se 54%, Y 42%", "motion": "stretches Y–Se"}, {"frequency_cm-1": 154, "symmetry": "B3 (∥ a)", "relative_intensity": 2, "raman_active": true, "kinetic_energy": "Se 78%, Ag 17%", "motion": "stretches Ag–Se"}, {"frequency_cm-1": 156, "symmetry": "B2 (∥ b)", "relative_intensity": 18, "raman_active": true, "kinetic_energy": "Se 71%, Y 25%", "motion": "stretches Y–Se"}, {"frequency_cm-1": 157, "symmetry": "A", "relative_intensity": null, "raman_active": true, "kinetic_energy": "Se 65%, Y 28%", "motion": "stretches Y–Se"}, {"frequency_cm-1": 161, "symmetry": "B2 (∥ b)", "relative_intensity": 15, "raman_active": true, "kinetic_energy": "Se 62%, Y 37%", "motion": "stretches Y–Se"}, {"frequency_cm-1": 161, "symmetry": "A", "relative_intensity": null, "raman_active": true, "kinetic_energy": "Se 83%", "motion": "stretches Y–Se and Ag–Se"}, {"frequency_cm-1": 167, "symmetry": "B3 (∥ a)", "relative_intensity": 3, "raman_active": true, "kinetic_energy": "Se 83%", "motion": "stretches Ag–Se and Y–Se"}, {"frequency_cm-1": 169, "symmetry": "B1 (∥ c)", "relative_intensity": 39, "raman_active": true, "kinetic_energy": "Se 77%, Y 23%", "motion": "stretches Y–Se"}, {"frequency_cm-1": 179, "symmetry": "B3 (∥ a)", "relative_intensity": 0, "raman_active": true, "kinetic_energy": "Se 77%, Y 20%", "motion": "stretches Y–Se and Ag–Se"}, {"frequency_cm-1": 181, "symmetry": "B2 (∥ b)", "relative_intensity": 62, "raman_active": true, "kinetic_energy": "Se 61%, Y 38%", "motion": "stretches Y–Se"}, {"frequency_cm-1": 183, "symmetry": "A", "relative_intensity": null, "raman_active": true, "kinetic_energy": "Se 75%, Y 22%", "motion": "stretches Y–Se"}, {"frequency_cm-1": 186, "symmetry": "B1 (∥ c)", "relative_intensity": 3, "raman_active": true, "kinetic_energy": "Y 71%, Se 27%", "motion": "stretches Y–Se"}, {"frequency_cm-1": 191, "symmetry": "A", "relative_intensity": null, "raman_active": true, "kinetic_energy": "Y 67%, Se 33%", "motion": "stretches Y–Se"}, {"frequency_cm-1": 196, "symmetry": "B1 (∥ c)", "relative_intensity": 10, "raman_active": true, "kinetic_energy": "Se 93%", "motion": "stretches Y–Se"}, {"frequency_cm-1": 211, "symmetry": "B2 (∥ b)", "relative_intensity": 0, "raman_active": true, "kinetic_energy": "Se 53%, Y 42%", "motion": "stretches Y–Se"}, {"frequency_cm-1": 226, "symmetry": "B3 (∥ a)", "relative_intensity": 0, "raman_active": true, "kinetic_energy": "Se 54%, Y 45%", "motion": "stretches Y–Se"}]}, "ground_state": {"method": "r²SCAN", "program": "dft", "energy_above_hull_meV_per_atom": 10, "magnetic_order": "none"}, "notes_on_the_results": {"notes": ["The Born charges, as means over directions and each element's atoms, are 1.17 for Ag, 4.09 for Y and −2.63 for Se. A line's dipole needn't follow from the mean Born charges, since their principal values run from −3.66 to −1.69 for Se.", "The remaining notes are on the crystal's structure and ground state.", "The crystal lies 10 meV per atom above another structure of this formula, one built by analogy with a form of YAgTe₂, in space group P-42_1m."]}, "run_times": {"this_property": ["r²SCAN DFPT Γ-point phonons, permittivity and Born charges with their ground state (16 atoms, 48 k-points, further k-points of its own for the field's response): 3.0 min on 16 vCPUs (AMD EPYC)."]}}